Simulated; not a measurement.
{"formula": "Sm2Co3Ga9", "space_group": "Cmcm", "property": "relaxed structure and formation energy", "method": {"name": "r²SCAN", "program": "our DFT code", "known_error": "On compounds of trivalent lanthanides with 4f in the core in our tests, it missed measured volumes by 1.5% and five formation enthalpies by 0.1 eV per atom on average. Its competing phases and elements may have used any of our builds. Put on one zero, their energies agreed within 0.13 meV per atom in nine of ten, but about one magnetic run in fifty ended in another state."}, "notes": ["A learned potential took the relaxation's first steps, and DFT finished it. No distortion of lower symmetry was looked for, except any that an order of spins or orbitals brings, so the crystal may be unstable against one.", "The hull is built from a list of measured and predicted phases of these elements, in the same method. Most of those were relaxed by a learned potential and then loosely by DFT, which in a few left the potential's cell as it was.", "The states at the Fermi level are averaged over about 0.1 eV.", "A label such as Co1 counts that element's sites, in the structure's order.", "Our list of phases has no other structure of this formula, so none was compared.", "Sm is calculated as trivalent, with its 4f electrons held in the core, so their moment and levels are left out. Its PAW file is pslibrary's, regenerated with an added f projector that was set by agreement with VASP.", "Holding 4f in the core leaves false steps in formation energy from one lanthanide to the next. The energy above the hull mostly cancels these steps. r²SCAN puts the magnetic metals Cr, Fe and Co too low in energy beside many of their compounds, so one that has been made can seem unstable, most of all where that element is among its competing phases. In our tests, the formation energies of CoSb, Co₂P, Zr₂Co, HfCo₂, FeGe, FeSi and Cr₃Si lay about 0.1 to 0.2 eV per atom above measured ones, but those of Pt's alloys with Cr or Fe (CrPt₃, FePt, FePt₃ and Fe₃Pt) lay about as far below. A frozen 4f shell overstates the lanthanides' contraction."], "structure": {"cell": {"a": 12.665, "b": 7.347, "c": 9.468}, "sites": [["Sm", "8g", 0.1648, 0.1673, 0.25], ["Co", "4a", 0, 0, 0], ["Co", "8e", 0.3294, 0, 0], ["Ga", "4c", 0, 0.8752, 0.25], ["Ga", "8f", 0, 0.3364, 0.056], ["Ga", "8g", 0.105, 0.5594, 0.25], ["Ga", "16h", 0.1653, 0.1686, 0.5689]], "relaxed_in": "r²SCAN", "before_relaxation": {"source": "a calculated one from the Materials Project", "space_group": "Cmcm", "cell": {"a": 12.804, "b": 7.448, "c": 9.509}, "sites": [["Sm", "8g", 0.1641, 0.1671, 0.25], ["Co", "4a", 0, 0, 0], ["Co", "8e", 0.3293, 0, 0], ["Ga", "4c", 0, 0.8766, 0.25], ["Ga", "8f", 0, 0.3346, 0.0553], ["Ga", "8g", 0.1059, 0.5572, 0.25], ["Ga", "16h", 0.1663, 0.1681, 0.5712]]}}, "values": {"formation_energy_eV_per_atom": -0.454, "energy_above_hull_meV_per_atom": 8, "band_gap_eV": 0.0, "states_at_fermi_level_per_eV_per_atom": 0.38, "unenhanced_sommerfeld_coefficient_mJ_per_K2_per_mol_of_atoms": 0.9, "density_g_per_cm3": 8.33, "volume_Å3_per_atom": 15.73, "magnetic_order_without_4f_moments": "none", "dimensions_of_bonding": 3, "is_polar": false, "nearest_neighbours_Å": {"Co–Ga": 2.51, "Sm–Ga": 2.98}, "neighbours": {"Sm": "11 Ga at 2.98 to 3.05 Å", "Co1 and Co2": "8 Ga at 2.51 to 2.55 Å", "Ga1 and Ga3": "2 Co at 2.54 to 2.55 Å, 6 Ga at 2.66 to 2.80 Å and 2 Sm at 2.98 to 3.02 Å", "Ga2": "3 Co at 2.53 Å, 5 Ga (1 at 2.63, 2 at 2.70 and 2 at 2.80 Å) and 2 Sm at 3.05 Å", "Ga4": "3 Co (1 at 2.51 and 2 at 2.52 Å), 5 Ga at 2.70 to 2.80 Å and 3 Sm (1 at 3.00, 1 at 3.01 and 1 at 3.02 Å)"}, "shortest_distances_of_other_pairs_Å": {"Sm–Co": 3.39}, "lowest_mixture_of_other_formulas": [{"formula": "CoGa2", "space_group": "P4/mmm", "share_of_atoms": 0.429, "formation_energy_eV_per_atom": -0.204, "structure_is_by_analogy": true}, {"formula": "SmGa2", "space_group": "P6/mmm", "share_of_atoms": 0.429, "formation_energy_eV_per_atom": -0.811, "structure_is_from": "the Materials Project"}, {"formula": "CoGa", "space_group": "Pm-3m", "share_of_atoms": 0.143, "formation_energy_eV_per_atom": -0.189, "structure_is_from": "the Materials Project"}], "energy_above_that_mixture_meV_per_atom": 8}, "notes_on_the_results": {"notes": ["The formation energy is relative to rhombohedral Sm, ferromagnetic fcc Co (lower in r²SCAN than its usual form) and α-Ga.", "The relaxed crystal is itself among the listed phases, one from the Materials Project, and the Materials Project or the COD lists a sample in its space group.", "No lower state came from starting with parallel or opposed spins."]}, "run_times": {"relaxation_and_ground_state": ["The learned potential PET-OMat, first guess at the structure, which DFT may not use (28 atoms): 9 s on 4 vCPUs (AMD EPYC).", "Our DFT code, r²SCAN single point, 11 runs: from 28 s (28 atoms, 96 k-points, light settings) to 3.6 min (28 atoms, 96 k-points, spin-polarised, light settings) on 4 vCPUs, summing to 19 min.", "Our DFT code, r²SCAN relaxation (28 atoms, 96 k-points, 6 steps): 5 s on one H100 GPU.", "Our DFT code, r²SCAN single point with band energies (28 atoms, 96 k-points, bands at 106 k-points): 80 s on 4 vCPUs (AMD EPYC 9R45).", "Together these used 81 vCPU-minutes and 5 s of an H100."]}}